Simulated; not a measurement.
{"formula": "GdPtP", "space_group": "P-6m2", "property": "vacancy", "of": {"defect": "Gd vacancy", "charge": 0}, "method": {"name": "r²SCAN supercell, relaxed in a fixed cell", "program": "dft", "known_error": "In 25 pure metals the vacancy's energy was 0.3 eV from the measured one on average and up to 1.1 eV off; no alloy or metallic compound was checked, and of magnetic compounds only two oxides, whose O vacancies were 0.3 and 0.9 eV too high."}, "notes": ["It is in a ferromagnetic supercell of 48 atoms that repeats every 10.7 Å.", "In the compound the chemical potential of Gd is at most its element's, and wherever it is lower, the vacancy costs less by as much.", "The values leave out spin–orbit coupling.", "The remaining notes are on the crystal's structure and ground state.", "r²SCAN can choose the wrong magnetic order in a metal."], "structure": {"cell": {"a": 4.125, "c": 3.955}, "sites": [["Gd", "1a", 0, 0, 0], ["Pt", "1d", "1/3", "2/3", 0.5], ["P", "1f", "2/3", "1/3", 0.5]], "relaxed_in": "r²SCAN", "starting_structure": "a calculated one from the Materials Project"}, "values": {"formation_energy_with_its_atom_put_in_its_element_eV": 4.61, "the_same_with_no_atom_moved_eV": 4.7, "element_as": "ferromagnetic hcp Gd (space group P6_3/mmc)", "change_of_net_moment_muB": -8.1}, "ground_state": {"method": "r²SCAN", "program": "dft", "energy_above_hull_meV_per_atom": 0, "magnetic_order": "ferromagnetic"}, "notes_on_the_results": {"notes": ["Relaxing moves the nearest atoms: 6 Pt by 0.02 Å inwards; 6 P by 0.04 Å outwards.", "A learned potential (PET-OMat) gave DFT its first guess, and found no other low minimum by pushing the atoms around this vacancy."]}, "run_times": {"this_property": ["The learned potential PET-OMat, relaxations of a supercell with a vacancy (47 atoms, 1 defect position): 35 s on 16 vCPUs (AMD EPYC).", "r²SCAN relaxation in a fixed cell, 2 runs (16 k-points, spin-polarised, 4 steps): 55 s (47 atoms) and 87 s (48 atoms) on 16 vCPUs (AMD EPYC).", "r²SCAN single point, 2 runs (3 atoms, spin-polarised): 11 s (256 k-points) and 45 s (3,072 k-points) on 4 vCPUs (AMD EPYC).", "r²SCAN single point, 2 runs (47 atoms, spin-polarised): 47 s (16 k-points) and 5.7 min (192 k-points) on 16 vCPUs (AMD EPYC).", "Together these used 2.6 vCPU-hours.", "Its runs, timed or not, include those on the perfect crystal, but not any shared ones behind its element's energy."]}}